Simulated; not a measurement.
{"formula": "PdBiAs", "space_group": "P2_13", "property": "band gap", "method": {"name": "HSE06, without phonons or spin–orbit coupling, but for the values that name the coupling", "program": "dft", "known_error": "In our tests HSE06 closed several narrow gaps, of up to 0.3 eV, and an optical one of 0.75 eV. A zero can also be false where the real crystal has a lower symmetry."}, "values": {"band_gap_eV": 0.0, "band_gap_with_spin_orbit_eV": 0.0}, "structure": {"cell": {"a": 6.405}, "sites": [["Pd", "4a", 0.0194, 0.0194, 0.0194], ["Bi", "4a", 0.3753, 0.3753, 0.3753], ["As", "4a", 0.6241, 0.6241, 0.6241]], "relaxed_in": "r²SCAN", "starting_structure": "a calculated one from the Alexandria database"}, "ground_state": {"method": "r²SCAN", "program": "dft", "energy_above_hull_meV_per_atom": 44, "band_gap_eV": 0.0, "band_gap_with_spin_orbit_eV": 0.0, "magnetic_order": "none"}, "notes_on_the_results": {"notes": ["When HSE06 is made self-consistent with spin–orbit coupling, there is still no gap."]}, "run_times": {"this_property": ["HSE06 single point with band energies (12 atoms, 54 k-points, bands at 3 k-points): 28 s on 16 vCPUs (AMD EPYC).", "r²SCAN+SOC single point with band energies (12 atoms, 5×5×5 k-mesh, with a search for the band edges over many further k-points): 22 s on 16 vCPUs (Intel Xeon).", "HSE06+SOC single point with band energies (12 atoms, 54 k-points, bands at 2 k-points): 2.8 min on 32 vCPUs (Intel Xeon).", "Together these used 1.7 vCPU-hours."]}}